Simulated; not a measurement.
{"formula": "Pd2Au2Zn7", "space_group": "C2/m", "property": "electric field gradients and quadrupole couplings", "method": {"name": "r²SCAN", "program": "our DFT code", "known_error": "These runs use's own PAW data, which differ from the ground state's."}, "notes": ["The gradients are for atoms at rest. Vzz is the tensor's principal value of largest size. A coupling is the size of eQVzz/h, for the isotope's tabulated quadrupole moment Q (Stone, IAEA, INDC(NDS)-0833, 2021). A site's number counts its element's sites in the structure's order.", "Spin–orbit coupling is left out, which can move the gradients at and beside Au. In our tests it moved some heavy elements' by next to nothing, and Bi's in Bi₂Se₃ by over half."], "caution": "Some of these results are doubtful; see the notes after them.", "structure": {"cell": {"a": 9.273, "b": 7.851, "c": 4.753, "beta": 98.86}, "sites": [["Pd", "4i", 0.2516, 0, 0.2966], ["Au", "4g", 0, 0.1914, 0], ["Zn", "2c", 0, 0, 0.5], ["Zn", "4i", 0.473, 0, 0.7379], ["Zn", "8j", 0.2386, 0.1723, 0.7564]], "relaxed_in": "r²SCAN", "starting_structure": "a calculated one from the Alexandria database"}, "values": {"sites": {"Pd": {"Vzz_1e21_V_per_m2": 3.71, "asymmetry": 0.92, "isotope": "105Pd", "quadrupole_coupling_size_MHz": 59.1, "highest_NQR_line_MHz": 15.8}, "Au": {"Vzz_1e21_V_per_m2": 13.9, "asymmetry": 0.78, "Vzz_axis": "at 46° to its shortest bond (to Zn)", "isotope": "197Au", "quadrupole_coupling_size_MHz": 184, "highest_NQR_line_MHz": 101}, "Zn1": {"Vzz_1e21_V_per_m2": 5.32, "asymmetry": 0.94, "isotope": "67Zn", "quadrupole_coupling_size_MHz": 15.7, "highest_NQR_line_MHz": 4.2}, "Zn2": {"Vzz_1e21_V_per_m2": -3.3, "asymmetry": 0.9, "isotope": "67Zn", "quadrupole_coupling_size_MHz": 9.73, "highest_NQR_line_MHz": 2.62}, "Zn3": {"Vzz_1e21_V_per_m2": -4.01, "asymmetry": 0.75, "isotope": "67Zn", "quadrupole_coupling_size_MHz": 11.8, "highest_NQR_line_MHz": 3.26}}}, "ground_state": {"method": "r²SCAN", "program": "our DFT code", "energy_above_hull_meV_per_atom": 94, "magnetic_order": "none"}, "notes_on_the_results": {"notes": ["By Löwdin's projections in our DFT code, Au's d orbitals hold 9.78 electrons, and dxy + dx²−y² − (dxz + dyz)/2 − dz² is −0.02, with z along the axis of Vzz. These counts move charge from anions to cations, so they compare only between sites with like neighbours, and to about 0.03 electron. A positive imbalance makes Vzz more positive, but uneven p orbitals, which aren't counted, often outweigh it.", "The gradient at Pd is what is left of large parts that cancel. In our repeats of gradients over 0.3 × 10²¹ V/m² that passed our other checks, our DFT code's and VASP's sizes differed by over a quarter at 3 of 36 sites of Pd.", "The gradient at Au is less sure than the known error says. Those of linear gold(I) were 11 to 38% too small, and those of square-planar gold(III) up to 1.9 mm/s off, most of all where the measured one is near zero.", "At Pd, Zn1, Zn2 and Zn3, a coarser mesh of k-points may change the gradient by up to a quarter, or by 0.04 × 10²¹ V/m² where it is small.", "Where the asymmetry is near 1, Vzz's sign and axis say little."]}, "run_times": {"this_property": ["Our DFT code, r²SCAN single point with electric field gradients (11 atoms, 1,176 k-points): 97 s on 4 vCPUs (Intel Xeon).", "Our DFT code, r²SCAN single point with electric field gradients on a coarser k-mesh as a check (11 atoms, 512 k-points): 2.5 min on 4 vCPUs (Intel Xeon).", "Our DFT code, r²SCAN single point (11 atoms, 512 k-points): 36 s on 16 vCPUs (Intel Xeon).", "Together these used 26 vCPU-minutes."]}}